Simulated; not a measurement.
{"material": "amorphous Ge₄₈Te₃₄Se₁₈", "family": "selector and phase-change alloys", "design": {"base": "Ge", "second": "Te", "second_percent": 34, "third": "Se", "third_percent": 18, "fourth": null, "fourth_percent": 0}, "nominal_atomic_percent": {"Ge": 48.0, "Se": 18.0, "Te": 34.0}, "method": "One cell of this glass, which learned potentials quenched from the melt and DFT then relaxed. One cell's values scatter about the glass's. The melts were cooled under a load, which was chosen to bring six trial glasses near their measured densities. So fast a quench leaves more disorder than a real glass has, and the composition may really crystallise or unmix. VASP then calculated the cells in r²SCAN+rVV10 at one k-point, without spin. A cell counts as relaxed if no force is over 0.15 eV/Å. A learned potential proposes how the ions follow a strain or a field, and directions in which it slides are pinned. That can leave one cell's modulus a fifth too high. The moduli are Voigt's averages, an upper bound. Neighbours are counted within 0.4 Å of the sum of their covalent radii but not across four-membered rings, and their means are over the atoms. The mean bond length averages each kind of bond's median. The formation energy is from the elements' crystals and molecules, whose runs had their own cutoff and k-meshes, with no correction. The electrons' responses are plain r²SCAN's. The spectrum is of independent electrons on a finer mesh, with the empty bands raised by HSE06's shift. Tauc's line is fitted where α is 100,000 to 400,000 per cm. The index is at 1550 nm, from that spectrum alone. The index leaves out the defects' absorption, below the Tauc gap or under 0.25 eV in r²SCAN. A nearly gapless cell's index can be a fifth from the others'.", "check_against_measurements": {"summary": "Against measurements on chalcogenide films and glasses, this method's mean error, and its root-mean-square error in a change, were: density 3% low and 4% (32 cases, and 1 with no value); Young's modulus 14% low and 20% (32 cases); index 7% high and 11% (18 cases); dielectric constant κ 4% high and 24% (8 cases, and 2 with no value); Tauc gap 22% low and 29% (27 cases). Over amorphous materials of all sorts, they were 1% high and 2% for 50 bond lengths, and 1% high and 13% for 53 coordination numbers. Between like materials the Tauc gap did no better than predicting no change. There were too few cases to judge dielectric constant κ. No formation energy or thermal conductivity was compared.", "properties": {"density": {"bar": "met", "least_change_taken_as_resolved": "10%"}, "Young's modulus": {"bar": "missed, with an error in a change of 20%, against a bar of 13% and 44% for predicting no change", "least_change_taken_as_resolved": "22%"}, "refractive index": {"bar": "missed, with an error in a change of 11%, against a bar of 3.5% and 22% for predicting no change", "least_change_taken_as_resolved": "13%"}, "mean bond length": {"bar": "missed, with an error in a change of 2.7% among films, against a bar of 2% and 22% for predicting no change", "least_change_taken_as_resolved": "4%"}, "mean coordination number": {"bar": "missed, with an error in a change of 13% (15% among films), against a bar of 10% and 69% for predicting no change", "least_change_taken_as_resolved": "17%"}}, "failed": {"Tauc gap, between like materials": "an error in a change of 29%, against a bar of 9% and 24% for predicting no change"}}, "atoms_in_the_cell": {"Ge": 48, "Se": 18, "Te": 34}, "density_g_per_cm3": 5.201, "youngs_modulus_gpa": 24.904, "mean_coordination": 2.98, "mean_bond_length_angstrom": 2.631, "formation_energy_ev_per_atom": 0.002, "refractive_index": 4.252, "tauc_gap_ev": 0.466, "bulk_modulus_gpa": 20.446, "shear_modulus_gpa": 9.601, "hse06_gap_between_levels_at_gamma_ev": 0.631, "failures": ["It gave no response to a field. Its Born charges missed their sum rule by over 0.1 e an atom, as a stalled run's can, and it is left out."], "structure_from_the_learned_potential": {"cubic_cell_side_angstrom": 14.222, "positions_angstrom": {"Ge": [[7.15, 3.965, 5.207], [8.858, 13.696, 13.217], [11.643, 1.979, 8.183], [1.564, 4.301, 8.042], [9.261, 3.025, 8.025], [5.863, 4.639, 10.592], [3.284, 7.782, 5.879], [2.506, 1.461, 5.201], [0.791, 0.414, 10.361], [6.066, 12.13, 2.011], [0.175, 3.768, 2.805], [8.66, 9.775, 8.946], [7.333, 0.614, 4.831], [14.068, 7.704, 11.985], [6.077, 10.549, 8.949], [1.448, 8.789, 8.909], [8.954, 6.222, 13.042], [12.073, 1.493, 12.279], [2.958, 12.997, 12.034], [13.865, 10.559, 1.257], [8.521, 7.568, 2.849], [14.132, 13.838, 3.938], [6.167, 6.775, 9.146], [0.205, 13.642, 13.907], [9.145, 13.131, 8.764], [8.286, 4.866, 0.928], [10.815, 12.239, 5.942], [2.367, 4.959, 2.274], [8.641, 6.364, 9.282], [8.117, 6.303, 5.293], [7.042, 2.534, 0.948], [8.236, 9.695, 4.516], [6.326, 0.334, 7.133], [0.529, 7.928, 3.382], [11.87, 3.034, 0.111], [3.714, 5.492, 13.393], [0.99, 10.809, 5.623], [11.567, 7.44, 1.059], [0.683, 11.107, 11.438], [8.015, 13.356, 2.922], [13.156, 2.255, 6.208], [2.51, 12.569, 7.072], [13.54, 6.238, 14.049], [3.234, 3.597, 6.282], [4.396, 13.627, 8.537], [4.119, 2.927, 11.499], [4.931, 13.335, 13.595], [12.219, 9.63, 9.528]], "Se": [[13.07, 11.75, 4.998], [5.97, 5.961, 12.667], [12.924, 13.403, 12.028], [0.045, 3.64, 0.228], [6.665, 6.238, 2.059], [2.495, 4.852, 11.462], [9.245, 11.587, 10.522], [0.723, 0.716, 6.706], [1.73, 1.784, 2.949], [0.009, 11.014, 8.908], [12.285, 1.289, 4.219], [6.329, 11.394, 13.989], [3.752, 13.637, 5.116], [4.356, 13.747, 1.698], [5.715, 12.59, 10.248], [9.851, 1.136, 11.619], [1.759, 11.855, 13.996], [7.925, 0.949, 8.954]], "Te": [[9.24, 0.929, 1.453], [13.31, 2.685, 10.158], [12.629, 9.859, 12.579], [12.266, 9.031, 3.037], [6.606, 0.946, 12.684], [10.39, 5.521, 2.637], [1.861, 1.22, 12.813], [9.286, 2.352, 5.227], [5.845, 2.397, 3.509], [10.744, 9.761, 7.061], [11.477, 5.117, 12.603], [9.771, 11.486, 3.112], [5.704, 3.272, 7.329], [3.87, 5.372, 4.431], [3.204, 1.697, 9.287], [9.328, 8.605, 0.276], [12.73, 13.102, 1.593], [2.23, 8.829, 11.596], [6.31, 7.691, 6.644], [7.781, 12.133, 6.737], [1.817, 10.326, 3.076], [3.806, 10.244, 7.551], [5.808, 8.731, 10.836], [3.106, 6.486, 8.247], [3.966, 3.458, 0.751], [14.072, 4.69, 5.942], [8.516, 4.148, 10.704], [0.377, 8.222, 6.082], [5.703, 10.227, 3.721], [9.872, 8.069, 10.757], [11.706, 13.579, 8.398], [13.413, 7.116, 9.485], [10.052, 5.837, 7.119], [2.594, 7.176, 0.806]]}}, "structure_relaxed_by_dft": {"cubic_cell_side_angstrom": 14.345, "positions_angstrom": {"Ge": [[7.215, 4.104, 5.292], [8.985, 13.881, 13.25], [11.786, 1.989, 8.192], [1.599, 4.239, 8.001], [9.402, 3.057, 8.063], [5.794, 4.77, 10.733], [3.415, 7.922, 5.994], [2.588, 1.448, 5.241], [0.854, 0.39, 10.399], [6.125, 12.338, 2.055], [0.152, 3.777, 3.039], [8.716, 9.925, 8.978], [7.515, 0.717, 4.839], [14.097, 7.859, 12.137], [6.158, 10.658, 9.148], [1.405, 8.649, 9.052], [9.139, 6.326, 13.122], [12.278, 1.453, 12.362], [2.991, 13.074, 12.181], [14.02, 10.569, 1.292], [8.731, 7.517, 2.958], [14.277, 13.85, 3.922], [6.173, 6.868, 9.233], [0.164, 13.603, 13.941], [9.209, 13.271, 8.725], [8.247, 4.905, 0.779], [10.835, 12.434, 5.849], [2.328, 5.003, 2.419], [8.649, 6.404, 9.406], [8.238, 6.443, 5.454], [7.06, 2.537, 0.854], [8.267, 9.82, 4.52], [6.368, 0.405, 7.074], [0.678, 8.001, 3.499], [12.092, 2.994, 0.127], [3.629, 5.51, 13.604], [0.975, 11.006, 5.685], [11.841, 7.192, 1.337], [0.633, 11.211, 11.327], [8.12, 13.515, 2.913], [13.295, 2.18, 6.213], [2.641, 12.701, 7.197], [13.358, 6.2, 13.913], [3.324, 3.625, 6.265], [4.529, 13.803, 8.658], [4.199, 3.035, 11.716], [4.994, 13.509, 13.708], [12.163, 9.691, 9.59]], "Se": [[13.091, 11.693, 4.91], [5.885, 5.952, 12.896], [12.926, 13.431, 12.122], [0.021, 4.077, 0.108], [6.802, 6.398, 2.001], [2.471, 4.873, 11.634], [9.385, 11.752, 10.53], [0.812, 0.763, 6.795], [1.668, 1.734, 3.034], [14.208, 10.996, 8.941], [12.383, 1.123, 4.279], [6.366, 11.567, 14.16], [3.859, 13.751, 5.213], [4.476, 14.021, 1.696], [5.903, 12.786, 10.372], [9.994, 1.307, 11.781], [1.824, 11.946, 14.157], [8.03, 1.006, 8.886]], "Te": [[9.307, 0.958, 1.378], [13.479, 2.631, 10.172], [12.713, 10.032, 12.556], [12.494, 8.978, 3.168], [6.669, 0.949, 12.677], [10.458, 5.274, 2.595], [1.702, 1.167, 12.942], [9.417, 2.54, 5.3], [6.003, 2.512, 3.526], [10.734, 9.908, 6.986], [11.433, 4.917, 12.61], [9.791, 11.54, 3.056], [5.748, 3.365, 7.412], [3.978, 5.483, 4.481], [3.259, 1.689, 9.537], [9.872, 8.523, 0.324], [12.874, 13.189, 1.594], [2.179, 8.773, 11.774], [6.473, 7.918, 6.744], [7.801, 12.283, 6.719], [1.86, 10.426, 3.115], [3.805, 10.368, 7.845], [5.732, 8.812, 10.981], [3.117, 6.481, 8.318], [3.833, 3.458, 0.834], [14.232, 4.629, 5.81], [8.407, 4.21, 10.84], [0.562, 8.35, 6.212], [5.739, 10.406, 3.738], [9.686, 8.19, 10.989], [11.779, 13.702, 8.371], [13.453, 7.113, 9.687], [10.197, 6.013, 7.286], [2.476, 7.205, 0.894]]}}, "run_times": ["melt and quench on a learned NEP in LAMMPS, and an anneal on PET-MAD-S 1.6, 6 runs (100 atoms): 1,032 to 2,513 s each on 4 vCPUs (AMD EPYC).", "r²SCAN+rVV10 relaxation in VASP, 6 runs (100 atoms): 555 to 2,104 s each on 16 vCPUs (AMD EPYC).", "r²SCAN response to a field in VASP, with no result, 3 runs: 107 to 9,980 s each on 16 vCPUs (AMD EPYC).", "r²SCAN+rVV10 elastic constants in VASP, 6 runs (100 atoms): 645 to 2,272 s each on 16 vCPUs (AMD EPYC, Intel Xeon).", "HSE06 levels in VASP, 4 runs (100 atoms): 158 to 248 s each on 16 vCPUs (AMD EPYC, Intel Xeon).", "r²SCAN optical spectrum in VASP, 4 runs (100 atoms): 330 to 909 s each on 16 vCPUs (AMD EPYC, Intel Xeon).", "r²SCAN response to a field in VASP (100 atoms): 6,981 s on 16 vCPUs (AMD EPYC)."]}